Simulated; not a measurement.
{"formula": "Ti2Cr4C3As3", "space_group": "C2/c", "property": "altermagnetism and spin splitting", "method": {"name": "r²SCAN", "program": "dft", "known_error": "Its classing of a given order agreed with a second analysis for all 137 antiferromagnets in our tests, so it is as sure as the calculated order and structure."}, "notes": ["The remaining notes are on the crystal's structure and ground state.", "r²SCAN puts the magnetic metals Cr, Fe and Co too low in energy beside many of their compounds, so one that has been made can seem unstable, most of all where that element is among its competing phases.", "r²SCAN can give a metal moments that are too large, or that the real one lacks, and can choose the wrong order."], "structure": {"cell": {"a": 9.466, "b": 5.454, "c": 11.808, "beta": 105.47}, "sites": [["Ti", "8f", 0.0499, 0.0831, 0.9001], ["Cr", "8f", 0.1132, 0.4164, 0.0899], ["Cr", "8f", 0.2201, 0.417, 0.4103], ["C", "4c", 0.25, 0.25, 0], ["C", "8f", 0.0837, 0.2511, 0.5], ["As", "4e", 0, 0.5647, 0.25], ["As", "8f", 0.1758, 0.0924, 0.25]], "relaxed_in": "r²SCAN", "starting_structure": "a calculated one from the Open Quantum Materials Database"}, "values": {"is_altermagnet": false, "largest_spin_moment_within_a_sphere_μB": 1.91, "best_other_order_less_best_altermagnet_meV_per_magnetic_atom": -132}, "ground_state": {"method": "r²SCAN", "program": "dft", "energy_above_hull_meV_per_atom": 101, "magnetic_order": "antiferromagnetic"}, "notes_on_the_results": {"notes": ["In the calculated order, spins are opposed in all of the Cr1–Cr2 pairs at 2.74 Å and in all of the Cr2–Cr2 pairs at 2.74 Å. An element's sites are numbered as they come in the structure. The real crystal's pattern can be another.", "It isn't an altermagnet, since an inversion takes one spin's atoms to the other's, which makes the two spins' bands the same at every k-point. Of the orders that were searched, the best altermagnet lies 132 meV per Cr higher. That compares the best order of each sort on the structure and k-points of the search's rougher runs, and so leaves out what each gains by relaxing."]}}